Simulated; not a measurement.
{"formula": "NiCl2", "space_group": "R-3m", "property": "relaxed structure and ground state", "method": {"name": "vdW-DF2", "program": "VASP 6.6.1", "in_general": "The crystal is relaxed with density functional theory in VASP, a plane-wave PAW code, using vdW-DF2, a nonlocal van der Waals functional, with spin. DFT starts from a learned potential's guess (PET-MAD or PET-OMat) where that lies near the starting structure, and from the starting structure too where the guess goes far. A few collinear magnetic orders are tried wherever a moment survives, and the relaxation keeps the starting symmetry unless such an order lowers it. All this is at 0 K, for perfectly ordered crystals, without zero-point energy, spin–orbit coupling or a Hubbard U. VASP gives the energies, forces and stresses, and our own optimiser moves the atoms and the cell, with the stress corrected for the finite cutoff.", "caveats": ["This functional's exchange is a GGA's, which makes a magnetic insulator's gap far too narrow, or closes it. In our test rev-vdW-DF2 gave NiCl₂ 1.0 eV, where HSE06 gave 4.2."]}, "notes": ["This functional's exchange is a GGA's, which makes a magnetic insulator's gap far too narrow, or closes it. In our test rev-vdW-DF2 gave NiCl₂ 1.0 eV, where HSE06 gave 4.2."], "values": {"volume_Å3_per_atom": 21.76, "density_g_per_cm3": 3.3, "formation_energy_eV_per_atom": -0.917, "band_gap_eV": 1.29, "least_direct_gap_eV": 1.44, "magnetic_order": "antiferromagnetic", "net_spin_moment_μB_per_formula_unit": 0.0, "largest_atomic_spin_moment_μB": 1.49}, "structure": {"cell": {"a": 3.597, "c": 17.478}, "sites": [["Ni", "3a", 0, 0, 0], ["Cl", "6c", 0, 0, 0.256]], "relaxed_in": "vdW-DF2", "starting_structure": "a measured one from the Crystallography Open Database", "before_relaxation": {"space_group": "R-3m", "cell": {"a": 3.483, "c": 17.4}, "sites": [["Ni", "3a", 0, 0, 0], ["Cl", "6c", 0, 0, 0.2551]]}}, "measured": ["Measured at an unlisted temperature: a = 3.483 Å and c = 17.400 Å (Ferrari et al., Acta Crystallographica 16, 846, 1963; COD 2310380). The relaxed volume is 7.1% larger. In the measured cell, the relaxed fractional coordinates put every atom within 0.02 Å of its measured place."], "notes_on_the_results": {"notes": ["Relaxed NiCl₂: space group R-3m, 3 atoms in the primitive cell, 21.76 Å³ per atom, 3.30 g/cm³", "Neighbours: Ni has 6 Cl at 2.48 Å [NiCl₆ octahedron, angles 87 to 93°]. Cl has 3 Ni at 2.48 Å. The shortest Ni–Ni distance is 3.60 Å.", "The strongest bonds, judged by their lengths, form layers, and the shortest contact between those is Cl–Cl at 3.75 Å.", "DFT ends in this structure both from the starting structure and from a learned potential's guess.", "Formation energy: −0.917 eV per atom, from ferromagnetic fcc Ni (space group Fm-3m) and Cl₂ molecules.", "Magnetism: antiferromagnetic, with no net moment. Spins are parallel out to 3.60 Å, and opposed in all of the Ni–Ni pairs at 6.19 Å and in none at 6.23 Å. The spins form alternating (001) layers, 5.8 Å apart. The moments within atomic spheres, whose radii are about 0.4 of each atom's shortest bond and so grow with it, are Ni ±1.49, Cl ±0.20 μB.", "This is the lowest state found from seven collinear starts. On the structure relaxed from parallel spins, rougher runs with fewer k-points give the states these energies in meV per Ni, by the share of Ni–Ni pairs that are opposed: this order (none at 3.60 Å, all at 6.21 Å and none at 6.23 Å), −4.0; parallel, 0; 2/3 at 3.60 Å, 1/3 at 6.21 Å and 1/3 at 6.23 Å, +12.4; 2/3 at 3.60 Å, 2/3 at 6.21 Å and 1/3 at 6.23 Å, +13.7. With each relaxed and with the full k-points, this state lies 3.8 meV per Ni below parallel spins. The list leaves out further states, from +17.2 up.", "Band gap (vdW-DF2): 1.29 eV, indirect. The least direct gap is 1.44 eV. That is in the zone of the magnetic cell, which is twice as large as the crystal's primitive cell and folds its bands."]}, "run_times": {"this_calculation": ["VASP, vdW-DF2 single point, 11 runs (light settings): from 9 s (3 atoms, 64 k-points) to 80 s (12 atoms, 32 k-points, spin-polarised) on 16 vCPUs, summing to 6.5 min.", "The learned potential PET-OMat, finite-difference Hessian to precondition DFT's relaxation, 5 runs: from 9 s (3 atoms) to 13 s (6 atoms) on 4 vCPUs (AMD EPYC), summing to 59 s.", "VASP, vdW-DF2 relaxation, 5 runs (spin-polarised): from 80 s (3 atoms, 49 k-points, 4 steps) to 3.2 min (6 atoms, 169 k-points, 3 steps) on 16 vCPUs (AMD EPYC), summing to 11 min.", "VASP, vdW-DF2 single point with band energies (6 atoms, 169 k-points, bands at 103 k-points, spin-polarised): 2.4 min on 16 vCPUs (AMD EPYC).", "Together these used 5.2 vCPU-hours."]}}